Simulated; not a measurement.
{"formula": "C8H10N16O5", "space_group": "C2/c", "property": "Bader charges", "method": {"name": "r²SCAN+rVV10, with Bader's analysis of the density", "program": "our DFT code", "known_error": "In our tests on over 100 crystals, our DFT code's and VASP's mean charges of an element differed by 0.01 e in the median, and by about 0.3 e at most, in perchlorates, where our DFT code's match a calculation with all the electrons."}, "notes": ["Sites are numbered by element in the order of the structure's list, and are given only where an element's atoms differ by 0.05 e or more.", "A Bader charge is not an oxidation state: in a salt it's usually smaller, and in an alloy it also counts how the atoms share the space.", "Our own script averages the atoms' charges, and gives any maximum of the density on a bond between two like atoms of a non-metal or metalloid to those atoms.", "The remaining notes are on the crystal's structure and ground state.", "In a crystal of molecules, the gap in r²SCAN+rVV10 was typically 35 to 45% narrower than by G₀W₀ in our tests."], "structure": {"cell": {"a": 11.917, "b": 4.668, "c": 25.43, "beta": 94.68}, "sites": [["C", "8f", 0.1244, 0.2395, 0.3971], ["C", "8f", 0.1631, 0.2078, 0.3463], ["C", "8f", 0.1655, 0.0519, 0.4401], ["C", "8f", 0.2435, 0.0173, 0.8426], ["H", "8f", 0.0414, 0.0712, 0.7278], ["H", "8f", 0.0754, 0.2172, 0.4979], ["H", "8f", 0.0784, 0.5192, 0.3024], ["H", "8f", 0.1673, 0.0711, 0.0159], ["H", "8f", 0.1764, 0.3273, 0.27], ["O", "4e", 0, 0.8042, 0.25], ["O", "8f", 0.0066, 0.4829, 0.4486], ["O", "8f", 0.0188, 0.3736, 0.8685], ["N", "8f", 0.0463, 0.4597, 0.4054], ["N", "8f", 0.1316, 0.0678, 0.4885], ["N", "8f", 0.1348, 0.3558, 0.3032], ["N", "8f", 0.1389, 0.1674, 0.1775], ["N", "8f", 0.1506, 0.1273, 0.1272], ["N", "8f", 0.2026, 0.3826, 0.1974], ["N", "8f", 0.2246, 0.3262, 0.1144], ["N", "8f", 0.2419, 0.1547, 0.9341]], "relaxed_in": "r²SCAN+rVV10", "starting_structure": "a measured one from the Crystallography Open Database"}, "values": {"mean_charges_e": {"C": 0.84, "H": 0.54, "O": -0.66, "N": -0.55}, "charges_of_unlike_sites_e": {"C1": 0.39, "C2": 0.73, "C3": 1.22, "C4": 1.03, "H1": 0.61, "H2": 0.52, "H3": 0.54, "H4": 0.5, "H5": 0.51, "O1": -1.23, "O2": -0.52, "O3": -0.52, "N1": 0.27, "N2": -1.3, "N3": -1.3, "N4": -0.11, "N5": -0.07, "N6": -0.69, "N7": -0.49, "N8": -0.69}, "mean_basin_volumes_Å3": {"C": 7.0, "H": 2.4, "O": 15.3, "N": 12.2}}, "ground_state": {"method": "r²SCAN+rVV10", "program": "our DFT code", "energy_above_hull_meV_per_atom": 391, "magnetic_order": "none"}, "run_times": {"this_property": ["Our DFT code, r²SCAN+rVV10 single point with Bader charges (78 atoms, 80 k-points): 26 s on 16 vCPUs (AMD EPYC)."]}}